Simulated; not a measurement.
{"formula": "Te3Se4", "space_group": "C2/m", "property": "band gap", "method": {"name": "HSE06, without phonons or spin–orbit coupling, but for the values that name the coupling", "program": "dft", "known_error": "In our tests HSE06 closed several narrow gaps, of up to 0.3 eV, and an optical one of 0.75 eV. A zero can also be false where the real crystal has a lower symmetry."}, "notes": ["The calculation keeps the crystal's symmetry, so it could miss a gap that needs orbitals or charges to order, or atoms to pair."], "caution": "The crystal's structure or ground state is in some doubt; see the notes after the results.", "structure": {"cell": {"a": 14.016, "b": 3.779, "c": 8.933, "beta": 116.45}, "sites": [["Te", "2a", 0, 0, 0], ["Te", "4i", 0.2936, 0, 0.3259], ["Se", "4i", 0.1092, 0, 0.45], ["Se", "4i", 0.3418, 0, 0.9466]], "relaxed_in": "r²SCAN+rVV10", "starting_structure": "a calculated one from the Open Quantum Materials Database"}, "values": {"band_gap_eV": 0.0, "band_gap_with_spin_orbit_eV": 0.0}, "ground_state": {"method": "r²SCAN+rVV10", "program": "dft", "energy_above_hull_meV_per_atom": 127, "band_gap_eV": 0.0, "band_gap_with_spin_orbit_eV": 0.0, "magnetic_order": "none"}, "notes_on_the_results": {"notes": ["When HSE06 is made self-consistent with spin–orbit coupling, there is still no gap.", "The remaining notes are on the crystal's structure and ground state.", "The crystal's relaxation moved far from the starting structure."]}, "run_times": {"this_property": ["HSE06 single point with band energies (7 atoms, 81 k-points, bands at 9 k-points): 2.6 min on 16 vCPUs (AMD EPYC).", "r²SCAN+SOC single point with band energies (7 atoms, 144 k-points, with a search for the band edges over many further k-points): 22 s on 16 vCPUs (AMD EPYC).", "HSE06+SOC single point with band energies (7 atoms, 81 k-points, bands at 4 k-points): 8.5 min on 32 vCPUs (AMD EPYC).", "r²SCAN single point (7 atoms, 48 k-points): 9 s on 4 vCPUs (AMD EPYC).", "r²SCAN single point (7 atoms, 432 k-points): 11 s on 16 vCPUs (AMD EPYC).", "r²SCAN single point with band energies (7 atoms, 225 k-points, bands at 315 k-points): 16 s on 16 vCPUs (AMD EPYC).", "r²SCAN single point with band energies, 2 runs (7 atoms, 225 k-points): 19 s (bands at 30 k-points) and 20 s (bands at 24 k-points) on 4 vCPUs (AMD EPYC).", "Together these used 5.5 vCPU-hours."]}}